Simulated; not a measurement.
{"formula": "Fe2AlSi", "space_group": "Pm-3m", "property": "surface energy and work function", "of": {"face": "(1 0 0)", "terminations": ["Al3Si, with 4 Fe at 1.43 Å beneath it as cut", "4 Fe, with AlSi3 at 1.35 Å beneath it as cut"]}, "method": {"name": "r²SCAN on a slab", "program": "dft", "known_error": "In our r²SCAN tests on four faces of Fe and Ni, work functions were 0.25 to 1.0 eV too low, and Fe's mean surface energy matched measurement; other magnets' are untested."}, "notes": ["The slab was started in the crystal's magnetic order, and no other was tried at the face.", "The surface stress is rough: in our test on one face of a metal, it went from 0.8 to 1.9 N/m with the mesh and the thickness.", "The slab's two sides differ, so its energy and stress are their means, and any pair of numbers is in the order of the terminations.", "The slab is bare and stoichiometric. A learned potential (PET-OMat) chose its cut and starting positions, from which r²SCAN relaxed it, with its middle held. A reconstruction may have been missed, and no other thickness was tried.", "The remaining notes are on the crystal's structure and ground state.", "r²SCAN puts the magnetic metals Cr, Fe and Co too low in energy beside many of their compounds, so one that has been made can seem unstable, most of all where that element is among its competing phases."], "caution": "The crystal's structure or ground state is in some doubt; see the notes after the results.", "values": {"mean_surface_energy_J_per_m2": 2.24, "work_function_eV": [3.34, 4.38], "mean_tensile_surface_stress_averaged_over_directions_N_per_m": 1.5, "outer_atoms_move_out_from_slab_middle_A": [{"Al": -0.06, "Si": -0.14}, {"Fe": 0.17}]}, "structure": {"cell": {"a": 5.561}, "sites": [["Fe", "8g", 0.2579, 0.2579, 0.2579], ["Al", "1a", 0, 0, 0], ["Al", "3d", 0.5, 0, 0], ["Si", "1b", 0.5, 0.5, 0.5], ["Si", "3c", 0, 0.5, 0.5]], "relaxed_in": "r²SCAN", "starting_structure": "a calculated one from the Open Quantum Materials Database", "slab": {"atoms": 32, "thickness_A": 11.1, "surface_cell": {"a": 5.56, "b": 5.56, "gamma": 90.0}}}, "ground_state": {"method": "r²SCAN", "program": "dft", "energy_above_hull_meV_per_atom": 29, "magnetic_order": "ferromagnetic", "kind_of_order_is_decided_in_this_method": false}, "notes_on_the_results": {"notes": ["The cut breaks 38.8 Fe–Al (2.43 to 2.48 Å), 12.9 Fe–Fe (2.87 Å), 12.9 Fe–Si (2.38 Å), 6.5 Al–Si (2.78 Å) and 3.2 Al–Al (2.78 Å) bonds per nm², for the two new faces together.", "The remaining notes are on the crystal's structure and ground state.", "The magnetic order is undecided, since the lowest states are too close to rank with confidence. DFT often gives a metal weak moments that the real one lacks, so this one's may not be real."]}, "run_times": {"this_property": ["The learned potential PET-OMat, first guess at the structure, which DFT may not use (16 atoms): 7 s on 4 vCPUs (Intel Xeon).", "The learned potential PET-OMat, screening and relaxations of candidate slabs, 4 runs: from 30 s (at most 96 atoms, 1 face) to 68 s (at most 96 atoms, 7 faces) on 16 vCPUs, summing to 3.0 min.", "r²SCAN relaxation in a fixed cell, 3 runs (spin-polarised, cell with vacuum): from 58 s (32 atoms, 49 k-points, 6 steps) to 4.3 min (64 atoms, 25 k-points, 8 steps) on 16 vCPUs (AMD EPYC), summing to 7.3 min.", "r²SCAN single point, 6 runs (spin-polarised): from 25 s (16 atoms, 1,200 k-points) to 2.4 min (48 atoms, 70 k-points, cell with vacuum) on 16 vCPUs (AMD EPYC), summing to 7.5 min.", "Together these used 4.7 vCPU-hours.", "These runs were for 3 cuts of its faces together."]}}